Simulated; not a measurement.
{"film": "amorphous Ga–Zn oxide (Ga:Zn = 1:1)", "defect": "a proton", "series": "Protons in whole cells of amorphous In–Ga–Zn oxides, from film to film", "method": "Plane-wave PAW DFT in our DFT code, at the one k-point (¼, ¼, ¼) and at the film's own fixed lattice. r²SCAN found the structures, with the middle of a smooth cutoff at 330 eV in the searches and then at 540 eV. HSE06, DD-PBE0 and HISS are single points at those structures, at 510 eV. DD-PBE0 has 1/ε∞ = 0.306 of exact exchange, by the film's calculated ε∞, and HISS is a double range-separated hybrid. An even number of electrons was relaxed without spin, and then tested for a lower magnetic state in r²SCAN, but not in the hybrids. \"HSE06, relaxed\" has each structure converged again in HSE06. The search alone was at the k-point (½, ½, ½). A site is named by the metals about its O in the perfect film. The proton was relaxed from three starts on every O, and from more on the lower ones, with no anneal of the film. The hydride was relaxed in holes throughout the cell, and again about the lowest. A minimum or a hop wasn't kept if its atoms that move over 0.5 Å are 20 or more, and form a chain across the cell, and so join their own images. A glass can relax for good when it's disturbed. So at low or limiting minima the defect was undone and the film relaxed, and any gain of over 0.05 eV was added back there, and at each minimum that is nearer to that film than to the first. That test can miss a gain, so a low site may still owe some of its depth to one. It can also find a gain that a form hadn't taken, which puts that form too high. At −1, H was also searched throughout the cell as a hydroxyl beside two electrons that metals trap, mostly by drawing two metals together as the O between them made way. That search was at (¼, ¼, ¼), and passed over any form whose undoing left the glass itself lower. Each such form has its own correction for images. It had no hops, so how fast it arises is unknown. The table's energies are r²SCAN single points at 540 eV on the search's structures. An O's lowest minimum may also be one that the search for hops came upon, and the low sites were searched hardest. The cell's lowest were relaxed again at 540 eV. A linear fit of ours, of the hybrids' energies to interatomic distances, then picked any further minima of charge +1 that a hybrid might put under the lowest, and up to three of those were converged too. One was passed over if it lay in another relaxed film, or if its own or a neighbour's undoing showed a gain in r²SCAN, or by that fit one of over half its depth in a hybrid. No value is the fit's. A formation energy has the Fermi level at the same method's conduction edge, with the atoms at rest, counts O from ½O₂ and H from ½H₂, and has Kumagai and Oba's correction for a charge's images, as the mean over the cell's converged structures at that charge. The level is the Fermi level at which the lowest forms that were found at the two charges tie, wherever they lie in the cell. It's counted from that edge, so one in the gap is negative. Lengths, charges and harmonic wavenumbers are r²SCAN's. In, Ga and Zn count as bonded to O within 2.65, 2.35 and 2.5 Å, and to H within 2.45, 2.2 and 2.25. A bond to O is broken or made if it passes that by 0.15 Å on both sides.", "film's_making": "The film is modelled by 8 cubic, periodic and stoichiometric cells of 162 atoms, with no surface and no hydrogen of their own. A learned potential cooled each from a melt, at 10 K/ps from 1,900 to 700 K, at no pressure. r²SCAN relaxed the cells to zero pressure, though a cube keeps a shear stress of about 1 GPa, and aged them: it put a vacancy (neutral, and +2) or a proton at each O, or a hydride beside each metal atom, relaxed, undid that and relaxed again, and kept any form that was over 0.04 eV lower with no O–O or metal–metal bond. A wider search can still find lower ones. A sputtered or ALD film isn't made so, and its structure may differ.", "known_errors": "In six cells of different compositions, r²SCAN's search for the proton went on with more starts at every O and about 70% more hops, which lowered the lowest site in one, by 0.06 eV. An anneal by a learned potential, of 32 ps at up to 900 K, then led to a deeper site in two, by 0.12 and 0.18 eV (9 and 15% of the long-range barrier), or in all six, by up to 0.5, if changes that span the cell count. None of those cells was of lowered density. Some of a site's depth in a hybrid may be a gain of the film's that r²SCAN lacks. The remaining tests were of defects at single sites in such films. Forms in five compositions were relaxed again in cells eight times as large, in r²SCAN at the lower cutoff and with no new search. Some bare vacancies then gave their electrons to the band, and fell by 0.4 to 1.5 eV (30% of r²SCAN's gap or more), so the small cell can hold forms that a film wouldn't. They were all three neutral ones whose filled level lay within 0.3 eV of the conduction edge, three of 13 from there to 0.7, and seven of nine at +1 within 0.6, but none of 13 deeper forms. With electrons kept at the defect, 39 levels moved by 0.05 eV (root mean square; 4% of that gap), and 81 formation energies by 0.06, but 20 others, in which more than five atoms move over 0.5 Å, by 0.18 (15%). At the same structures, 16 r²SCAN levels differed in VASP by 0.04 eV, and 40 formation energies by 0.07 (root mean squares; 3 and 5% of the gap). From each method's conduction edge, 29 levels lay on average 0.57 eV higher in r²SCAN than in the RPA with G₀W₀'s edge, and 0.40 higher in HSE06 (19 and 14% of G₀W₀'s gap). DD-PBE0's and HISS's differed from the RPA's by 2 and 5% of it (root mean squares), though their gaps are 17% wider. Those tests were made before the hydroxyl was searched at −1. With about twice the starts its energy stayed within 0.05 eV at 17 of 24 sites, fell at six, by up to 0.3 eV (about 25% of r²SCAN's gap), and rose at one, by 0.4. A site then also starts from the whole cell's other minima, which lowered about one in eight, by a median of 0.3 eV and up to 1.2. Others may be missed by as much. In cells eight times as large, 20 forms with two electrons trapped beside one H were relaxed again too. Five of the nine whose filled level lay over r²SCAN's conduction edge or within 0.3 eV of it gave them to the band, but none of 11 deeper ones. With their electrons kept, their levels moved by 0.05 eV (root mean square; 3% of r²SCAN's gap). With the hydroxyl, 13 r²SCAN levels differed in VASP by 0.02 eV (2% of the gap), and 11 lay on average 0.57 eV over the RPA's, HSE06's 0.36 over, DD-PBE0's 0.04 under and HISS's 0.06 over (19, 12, 1 and 2% of G₀W₀'s gap). The correction for images puts its whole charge at the H, which by a model of two point charges lowers its level by about 0.02 eV. ", "lab_check": "We found no measured thermodynamic level or formation energy of this defect in an amorphous film, so those and their trends with composition are unchecked. r²SCAN and HSE06 make H a shallow donor in crystalline ZnO, In₂O₃ and β-Ga₂O₃, as H or muonium is observed to be, while DD-PBE0 and HISS put its (+1/−1) level 0.3 eV under β-Ga₂O₃'s conduction edge. In dense amorphous InGaZnO₄ each method makes the lowest H⁺ stabler than the lowest H⁻ up to the conduction edge, in all eight cells, and in HSE06 no neutral atom was stable at any of 58 sites, as measured carriers and muons imply. A hydroxyl beside two trapped electrons, which was searched after that check, is stabler than the cell's lowest H⁺ at the edge in one of them in DD-PBE0 and HISS, and in none in r²SCAN or HSE06. With no bar set, H⁻'s filled level there (at the 50 or so sites where it stood out from the valence band) was on average 27% shallower in HSE06 than a measured state that grows with H but may be OH's, and 3 to 6% deeper in HISS and DD-PBE0. Five of hydrogen's harmonic wavenumbers in crystalline ZnO and In₂O₃ were 5.3% from measured ones in r²SCAN (root mean square, with the stretches' anharmonicity taken out), which just misses our bar of 5%. HSE06's gap of amorphous InGaZnO₄ is 21% under measured ones, and DD-PBE0's and HISS's are 8 to 9% over.", "cell": {"name": "cell 8", "atoms": "Ga36 Zn36 O90", "side_Å": 12.65, "film's_density_g/cm³": 5.17, "defects_per_cm³": "5e+20"}, "table_in_r²SCAN": {"columns": "the O and its metals; and at its lowest minimum, H's distances to that O and to the next in Å, the furthest move of an atom of the film in Å, and the energy. Energies are in eV, over the table's lowest.", "rows": ["72 Ga3 0.971 2.18 1.1 1.39", "73 Ga2Zn 1.002 1.81 1.0 0.54", "74 Ga2Zn 1.018 1.63 0.7 0.75", "75 Ga2Zn 0.978 1.94 0.7 0.62", "76 Ga3 0.999 1.63 1.0 0.15", "77 GaZn3 0.969 2.61 0.9 0.82", "78 Ga2Zn 0.992 1.95 0.5 1.48", "79 GaZn2 0.970 2.13 0.9 0.55", "80 Ga2Zn2 0.978 2.23 1.1 0.80", "81 Ga2Zn2 1.014 1.61 0.5 1.74", "82 Ga2Zn 0.978 2.30 1.0 0.86", "83 GaZn3 0.973 2.30 1.5 1.33", "84 Ga2Zn2 0.987 1.85 1.0 0.58", "85 Ga2Zn 0.994 2.01 0.2 1.07", "86 Ga2Zn 0.968 2.54 0.8 1.45", "87 Ga2Zn 1.037 1.61 0.8 0.87", "88 GaZn3 0.972 2.34 1.3 0.45", "89 GaZn3 1.023 1.49 1.1 0.14", "90 GaZn2 0.974 2.20 0.2 0.64", "91 GaZn3 1.014 1.70 1.5 1.36", "93 Ga2Zn 1.050 1.45 0.8 0.88", "94 Ga2Zn2 1.016 1.53 1.1 0.52", "95 Ga2Zn 0.988 1.71 1.1 1.27", "96 GaZn2 1.009 1.76 0.8 0.75", "97 Zn3 0.985 1.81 0.3 0.07", "98 GaZn3 1.019 1.53 1.1 0.45", "99 Ga2 1.002 1.73 0.4 0.20", "100 GaZn3 1.016 1.62 0.8 0.95", "101 Ga2Zn 1.037 1.58 0.4 0.86", "102 Ga3 0.986 1.94 1.0 0.70", "103 GaZn2 0.986 1.94 0.8 0.57", "104 Ga2Zn2 1.015 1.60 1.1 0.44", "105 GaZn2 0.992 1.89 1.0 0.80", "106 Ga2Zn 0.998 1.58 0.8 0.57", "107 Zn4 0.966 2.51 1.5 1.05", "108 Ga2Zn2 0.979 2.28 1.1 0.56", "109 Ga2Zn 0.982 1.83 1.6 0.57", "110 Ga3Zn 0.995 1.80 1.2 0.65", "111 Ga2Zn 0.986 1.88 0.2 0.73", "112 Ga2Zn2 0.985 2.04 0.4 1.00", "113 GaZn3 1.001 1.95 0.4 1.92", "114 GaZn3 0.972 2.42 0.9 1.24", "115 Ga3 0.979 2.16 0.5 1.18", "116 GaZn3 1.026 1.51 0.9 0.88", "117 GaZn3 1.016 1.71 0.6 0.99", "118 Ga2Zn2 0.975 2.27 1.0 1.12", "119 Ga2Zn 0.975 1.91 1.3 0.42", "120 GaZn2 0.997 1.63 1.1 0.26", "121 Ga2Zn2 0.967 2.54 0.6 0.15", "122 GaZn2 0.968 2.01 0.9 0.72", "123 Ga2Zn 0.977 2.23 0.8 1.08", "124 Ga2Zn 0.977 2.15 1.0 0.51", "125 Ga2Zn 0.976 2.18 1.0 0.30", "126 GaZn3 1.030 1.52 0.9 0.26", "127 GaZn3 0.984 2.04 0.6 0.80", "128 Ga2Zn 1.018 1.67 0.4 0.97", "129 Ga2Zn2 0.998 1.60 1.0 0.58", "130 Ga2 0.995 1.64 0.4 0.30", "131 Ga2Zn 0.979 2.23 0.3 0.74", "132 Ga2Zn 0.972 2.38 0.3 1.03", "133 GaZn3 0.979 1.90 1.0 0.00", "134 Ga3Zn 0.974 2.26 0.4 1.44", "135 Ga2Zn 0.988 2.06 0.2 0.87", "136 Ga2Zn 0.980 2.07 0.8 0.72", "137 GaZn3 0.985 1.75 0.5 1.11", "138 Ga2Zn 0.975 2.57 0.5 1.32", "139 Ga2Zn 0.981 2.24 0.2 0.92", "140 Zn4 0.999 1.73 0.6 0.54", "141 Ga3 0.979 2.00 1.5 1.13", "142 Ga2Zn 0.980 2.10 0.2 1.26", "143 GaZn2 0.973 2.09 0.4 0.28", "144 GaZn2 0.970 2.27 0.3 0.76", "145 Ga2Zn 1.043 1.59 1.0 1.19", "146 GaZn3 1.004 1.76 0.9 0.83", "147 GaZn3 0.972 2.21 0.5 1.35", "148 GaZn2 1.029 1.59 0.4 0.30", "149 Ga2Zn2 1.008 1.66 1.9 1.10", "150 GaZn2 0.975 2.20 0.8 0.31", "151 GaZn3 1.033 1.53 0.7 1.59", "152 Ga2Zn 0.981 2.19 1.2 0.80", "153 Ga2Zn 0.975 2.18 0.6 1.22", "154 Ga2Zn 1.012 1.65 0.9 0.59", "155 Ga2Zn2 1.001 1.70 0.7 1.48", "156 Ga3 0.972 2.18 0.7 1.07", "157 Ga2Zn 0.972 2.49 0.2 1.25", "158 GaZn2 1.079 1.38 0.3 0.39", "159 GaZn3 0.996 1.71 1.2 0.36", "160 Ga2Zn 0.997 1.97 0.2 1.25", "161 Ga3 0.981 2.35 0.4 1.70"], "mean_eV": 0.83, "standard_deviation_eV": 0.42, "mean_by_metals_eV": {"GaZn2": "0.53 at 12 sites", "Ga2Zn2": "0.84 at 12 sites", "GaZn3": "0.89 at 19 sites", "Ga2Zn": "0.90 at 32 sites", "Ga3": "1.05 at 7 sites"}}, "O_on_which_no_minimum_was_kept": {"Ga2Zn": 1}, "cell's_gap_eV": {"r²SCAN": 1.34, "HSE06": 2.56, "DD-PBE0": 3.82, "HISS": 3.46, "HSE06, relaxed": 2.6}, "lowest_at_charge_+1": [{"site": "O 133 (GaZn3)", "its_metals_in_the_perfect_film_(and_how_many_O_each_has)": "Zn at 1.93 Å (4 O), Ga at 1.95 Å (4 O), Zn at 2.07 Å (4 O), Zn at 2.16 Å (4 O)", "hydrogen_is": "a hydroxyl", "hydrogen": [{"nearest_O_Å": 0.979, "next_O_Å": 1.9, "between_those_O_Å": 2.86, "nearest_O's_metals": "Zn at 1.96 Å (4 O), Zn at 2.04 Å (4 O), Zn at 2.12 Å (4 O)", "Bader_charge_e": 0.6}], "H's_wavenumbers_cm⁻¹": [3469, 1060, 819], "film's_change": {"furthest_move": "Ga by 0.99 Å", "move_over_0.5_Å": "1 Ga and 1 O", "bonds_broken": "2 Ga–O and 1 Zn–O", "bonds_made": "1 Ga–O"}, "atoms_within_3.5_Å_xyz": "H 0.00 0.00 0.00; O 0.77 0.20 0.57; O -1.21 -0.74 -1.26; Zn 0.05 0.67 2.33; Zn 1.68 -1.71 0.44; Zn 2.34 1.13 -0.34; Ga 0.19 -1.07 -2.49; Zn -2.34 0.91 -1.13; O 1.48 -1.94 -1.54; O -2.77 0.94 0.73; O 0.23 -2.80 1.13; O -1.38 -0.57 2.73; O 1.43 2.45 -1.34; Ga -0.11 3.21 -0.79; Ga -2.31 -2.23 -1.04; O -1.44 2.49 -1.89; Ga -2.91 -0.60 1.75", "formation_energy_eV": {"r²SCAN": -0.69, "HSE06": -0.48, "DD-PBE0": -0.04, "HISS": -0.33, "HSE06, relaxed": -0.47}}, {"site": "O 97 (Zn3)", "its_metals_in_the_perfect_film_(and_how_many_O_each_has)": "Zn at 1.88 Å (4 O), Zn at 1.88 Å (4 O), Zn at 1.94 Å (5 O)", "hydrogen_is": "a hydroxyl", "hydrogen": [{"nearest_O_Å": 0.985, "next_O_Å": 1.81, "between_those_O_Å": 2.71, "nearest_O's_metals": "Zn at 1.99 Å (4 O), Zn at 2.01 Å (4 O), Zn at 2.16 Å (5 O)", "Bader_charge_e": 0.61}], "H's_wavenumbers_cm⁻¹": [3373, 1096, 880], "film's_change": {"furthest_move": "Zn by 0.26 Å"}, "atoms_within_3.5_Å_xyz": "H 0.00 0.00 0.00; O 0.84 -0.32 0.41; O -1.74 0.47 0.15; Zn 0.74 0.94 1.95; Zn 0.53 -2.28 0.76; Zn -2.05 -1.55 -0.08; O 0.56 2.19 -1.42; Zn 2.50 -0.54 -0.94; O -0.40 -2.45 -1.14; Zn -0.30 -1.30 -2.71; Ga -2.37 1.21 -1.44; O -1.29 -2.43 1.47; O 1.46 -0.22 -2.79; Ga -2.41 1.08 1.81; O -1.92 -0.16 -2.61; O -0.84 1.58 2.78; O 1.64 2.68 1.35; Zn 2.30 2.50 -0.48", "formation_energy_eV": {"r²SCAN": -0.62, "HSE06": -0.35, "DD-PBE0": 0.16, "HISS": 0.0, "HSE06, relaxed": -0.34}}], "lowest_H⁻_at_charge_−1,_from_157_starts": [{"hydrogen_is": "H on metal", "hydrogen": [{"nearest_O_Å": 2.283, "its_metals": "Ga at 1.55 Å (4 O), Zn at 2.11 Å (4 O)", "Bader_charge_e": -0.41}], "H's_wavenumbers_cm⁻¹": [2021, 741, 647], "film's_change": {"furthest_move": "Zn by 0.77 Å", "move_over_0.5_Å": "1 Zn", "bonds_broken": "1 Zn–O", "bonds_made": "1 Zn–O"}, "atoms_within_3.5_Å_xyz": "H 0.00 0.00 0.00; Ga 0.72 -1.30 -0.42; Zn -0.18 2.10 -0.07; O -1.51 1.16 1.26; O 1.15 1.74 1.36; O 2.52 -0.17 -0.50; O -0.54 -1.75 -1.84; O 0.16 -2.37 1.15; O -0.34 1.79 -1.96; Ga -0.12 1.05 2.51; Zn -2.69 -0.45 0.87; Ga 2.77 1.37 0.59; O 0.13 -0.50 3.42; Ga -0.72 -2.00 2.75", "formation_energy_eV": {"r²SCAN": 0.63, "HSE06": 0.43, "DD-PBE0": -0.11, "HISS": 0.05, "HSE06, relaxed": 0.41}}, {"hydrogen_is": "H on metal", "hydrogen": [{"nearest_O_Å": 2.294, "its_metals": "Ga at 1.55 Å (4 O), Zn at 2.10 Å (4 O)", "Bader_charge_e": -0.41}], "H's_wavenumbers_cm⁻¹": [2000, 736, 664], "film's_change": {"furthest_move": "Ga by 0.29 Å"}, "atoms_within_3.5_Å_xyz": "H 0.00 0.00 0.00; Ga 0.76 -1.29 -0.41; Zn -0.16 2.10 -0.04; O -1.49 1.17 1.29; O 1.18 1.74 1.38; O 2.54 -0.16 -0.48; O -0.38 -1.75 -1.90; O 0.20 -2.35 1.15; O -0.29 1.80 -1.94; Ga -0.10 1.07 2.53; Zn -2.72 -0.42 0.85; Ga 2.81 1.36 0.63; Ga -0.70 -1.97 2.74; O 0.17 -0.48 3.44", "formation_energy_eV": {"r²SCAN": 0.64, "HSE06": 0.45, "DD-PBE0": -0.08, "HISS": 0.09, "HSE06, relaxed": 0.43}}], "level_(+1/−1)_with_H⁻_alone_at_−1,_from_the_conduction_edge_eV": {"r²SCAN": 0.66, "HSE06": 0.46, "DD-PBE0": -0.03, "HISS": 0.19, "HSE06, relaxed": 0.44}, "methods_agree_on_its_sign": false, "lowest_hydroxyls_beside_two_trapped_electrons_at_charge_−1,_from_364_starts": [{"hydrogen_is": "a hydroxyl", "hydrogen": [{"nearest_O_Å": 0.975, "next_O_Å": 1.95, "between_those_O_Å": 2.82, "nearest_O's_metals": "Ga at 2.07 Å (5 O), Zn at 2.08 Å (5 O), Zn at 2.09 Å (4 O)", "Bader_charge_e": 0.6}], "trapped_electrons": {"of_the_highest_filled_level": "Ga with 3 O has 25% (and gains 0.75 e), Zn with 3 O has 21% (and gains 0.45 e)", "closest_of_those_metals": "Ga–Zn at 2.35 Å, against 3.38 in the perfect film"}, "H's_wavenumbers_cm⁻¹": [3544, 997, 680], "film's_change": {"furthest_move": "O by 1.37 Å", "move_over_0.5_Å": "3 O, 2 Zn and 1 Ga", "bonds_broken": "1 Ga–O and 3 Zn–O", "bonds_made": "1 Ga–O and 3 Zn–O"}, "atoms_within_3.5_Å_xyz": "H 0.00 0.00 0.00; O 0.26 -0.30 -0.89; O -0.57 1.48 1.13; Zn 2.32 0.06 -0.96; O 1.18 -0.17 2.25; Ga -2.13 1.52 0.19; Ga -1.22 -0.27 -2.34; O -2.50 -0.06 -0.90; Zn 0.69 -2.31 -1.20; O 2.23 -1.79 0.06; Zn 0.94 2.68 0.75; Ga -0.36 0.71 2.86; O 0.10 -2.75 1.77; O -0.41 1.27 -3.00; Ga 1.76 -2.00 1.93; O -1.85 -0.32 2.75; O 1.54 2.80 -1.05; O -0.56 -1.96 -2.78", "formation_energy_eV": {"r²SCAN": 0.59, "HSE06": 0.44, "DD-PBE0": -0.03, "HISS": 0.27, "HSE06, relaxed": 0.42}, "notes": ["It was relaxed from a minimum that the search at a single site met, and then tested and converged like the others."]}, {"hydrogen_is": "a hydroxyl", "hydrogen": [{"nearest_O_Å": 1.007, "next_O_Å": 1.7, "between_those_O_Å": 2.68, "nearest_O's_metals": "Ga at 1.89 Å (4 O), Ga at 1.89 Å (4 O)", "Bader_charge_e": 0.64}], "trapped_electrons": {"of_the_highest_filled_level": "Zn with 3 O has 22% (and gains 0.58 e), Ga with 4 O has 17% (and gains 0.53 e)", "closest_of_those_metals": "Zn–Ga at 2.52 Å, against 3.32 in the perfect film"}, "H's_wavenumbers_cm⁻¹": [2924, 1275, 848], "film's_change": {"furthest_move": "O by 1.50 Å", "move_over_0.5_Å": "1 O, 2 Zn and 1 Ga", "bonds_broken": "2 Zn–O", "bonds_made": "1 Ga–O and 1 Zn–O"}, "atoms_within_3.5_Å_xyz": "H 0.00 0.00 0.00; O -0.63 0.67 0.41; O 0.65 -1.16 -1.06; Ga -1.81 1.14 -0.98; Ga -0.50 0.70 2.30; O 0.97 -0.41 2.46; Zn -0.51 -2.68 -0.71; Zn 0.65 -0.22 -2.82; O -0.99 0.95 -2.62; Ga 2.43 -1.58 -0.76; Zn 0.94 -2.30 1.90; O 3.26 -0.05 -0.17; Zn 0.65 2.53 -2.03; Ga 2.76 1.49 -1.13; O -0.85 -2.96 1.33; O -3.29 0.08 -0.69", "formation_energy_eV": {"r²SCAN": 0.84, "HSE06": 0.71, "DD-PBE0": 0.31, "HISS": 0.71, "HSE06, relaxed": 0.69}, "notes": ["The film doesn't go back once this form is undone, but in r²SCAN stays 0.89 eV over where it began, which could hide a gain of its own."]}, {"hydrogen_is": "a hydroxyl", "hydrogen": [{"nearest_O_Å": 0.968, "next_O_Å": 2.47, "between_those_O_Å": 3.09, "nearest_O's_metals": "Ga at 1.89 Å (4 O), Zn at 1.99 Å (5 O)", "Bader_charge_e": 0.58}], "trapped_electrons": {"of_the_highest_filled_level": "Ga with 3 O has 22% (and gains 0.78 e), Zn with 3 O has 16% (and gains 0.38 e), Zn with 4 O has 7% (and gains 0.09 e)", "closest_of_those_metals": "Zn–Zn at 2.48 Å, against 2.76 in the perfect film"}, "H's_wavenumbers_cm⁻¹": [3711, 934, 594], "film's_change": {"furthest_move": "O by 2.12 Å", "move_over_0.5_Å": "3 O, 3 Zn and 1 Ga", "bonds_broken": "3 Ga–O and 4 Zn–O", "bonds_made": "2 Ga–O and 2 Zn–O"}, "atoms_within_3.5_Å_xyz": "H 0.00 0.00 0.00; O 0.18 -0.53 -0.79; Ga 0.18 0.69 -2.23; O -0.80 -1.02 2.11; Zn 1.87 -1.59 -0.76; O -1.51 1.77 1.32; O 1.13 2.11 -1.51; O 1.12 1.00 2.41; Ga 1.03 -0.84 2.52; Zn -2.43 0.05 1.57; O 1.48 -2.18 1.32; O -1.58 0.96 -2.45; Zn -0.40 -2.90 1.35; O 3.18 -0.06 -0.57; Ga -0.40 2.07 2.70; O -3.39 -0.70 0.03", "formation_energy_eV": {"r²SCAN": 0.9, "HSE06": 0.7, "DD-PBE0": 0.22, "HISS": 0.53, "HSE06, relaxed": 0.67}, "notes": ["The film doesn't go back once this form is undone, but in r²SCAN stays 1.59 eV over where it began, which could hide a gain of its own."]}, {"hydrogen_is": "a hydroxyl", "hydrogen": [{"nearest_O_Å": 0.998, "next_O_Å": 1.62, "between_those_O_Å": 2.59, "nearest_O's_metals": "Ga at 1.90 Å (4 O), Zn at 2.16 Å (4 O), Zn at 2.17 Å (5 O)", "Bader_charge_e": 0.63}], "trapped_electrons": {"of_the_highest_filled_level": "Ga with 3 O has 27% (and gains 0.88 e), Zn with 4 O has 15% (and gains 0.27 e)", "closest_of_those_metals": "Ga–Zn at 2.52 Å, against 3.06 in the perfect film"}, "H's_wavenumbers_cm⁻¹": [3039, 1125, 977], "film's_change": {"furthest_move": "O by 1.71 Å", "move_over_0.5_Å": "2 O and 1 Zn", "bonds_broken": "1 Ga–O and 1 Zn–O", "bonds_made": "1 Ga–O and 2 Zn–O"}, "atoms_within_3.5_Å_xyz": "H 0.00 0.00 0.00; O -0.08 -0.48 0.87; O -0.16 0.42 -1.56; Zn -2.06 0.86 -1.02; Ga -1.57 -0.27 2.03; Zn -0.83 -2.48 0.47; Zn 1.66 -0.13 2.09; Ga -0.73 -1.13 -2.45; Ga 1.09 1.61 -2.15; O -0.28 -2.55 -1.40; O -2.87 0.39 0.88; O 1.14 2.82 -0.79; O -2.47 -0.72 -2.02; O -1.99 2.66 -0.51; O 1.98 -2.20 1.60; O -1.16 -1.96 2.65", "formation_energy_eV": {"r²SCAN": 0.94, "HSE06": 0.73, "DD-PBE0": 0.27, "HISS": 0.57, "HSE06, relaxed": 0.71}}], "that_level_with_the_lower_of_H⁻_and_a_hydroxyl_beside_two_trapped_electrons_eV": {"r²SCAN": 0.64, "HSE06": 0.46, "DD-PBE0": -0.03, "HISS": 0.19, "HSE06, relaxed": 0.44}, "methods_agree_on_that_one's_sign": false, "notes": ["The defect was undone at 68 minima of charge +1, and gains of up to 0.07 eV were added back at 31 of all 353."], "run_times": ["rough r²SCAN relaxations of a search, in our DFT code, 172 runs (162 to 163 atoms): 56 to 2,442 s each on 4 vCPUs (AMD EPYC, Intel Xeon).", "r²SCAN single points at the search's sites, with the search for lower states, in our DFT code, 5 runs (163 atoms): 13 to 120 s each on one H100.", "r²SCAN relaxation and single point, in our DFT code, 17 runs (162 to 163 atoms): 142 to 857 s each on 8 vCPUs (AMD EPYC, AMD EPYC 9755, Intel Xeon).", "single points in HSE06, DD-PBE0, HISS, with the search for lower states, in our DFT code, 27 runs (162 to 163 atoms): 36 to 82 s each on one H100.", "HSE06 relaxation and single point, in our DFT code, 11 runs (162 to 163 atoms): 20 to 33 s each on one H100.", "single points in r²SCAN, HSE06, DD-PBE0, HISS, with the search for lower states, in our DFT code (162 atoms): 129 s on one H100.", "single points in HSE06, with the search for lower states, in our DFT code (162 atoms): 43 s on one H100.", "the whole cell's rough r²SCAN force constants, by finite differences, in our DFT code, 23 runs (163 atoms): 112 to 156 s each on one H100.", "r²SCAN saddle search and single point, in our DFT code, 16 runs (163 atoms): 201 to 776 s each on 8 vCPUs (AMD EPYC, Intel Xeon).", "HSE06 saddle search and single point, in our DFT code, 16 runs (163 atoms): 24 to 42 s each on one H100.", "the molecule H₂ in each method, in our DFT code (2 atoms): 50 s on one H200.", "r²SCAN force constants by finite differences, in our DFT code, 13 runs (163 atoms): 188 to 1,409 s each on 8 vCPUs (AMD EPYC, AMD EPYC 9755, Intel Xeon).", "single points in HSE06, DD-PBE0, HISS, with the search for lower states, in our DFT code, 3 runs (163 atoms): 594 to 1,557 s each on 16 vCPUs (AMD EPYC, Intel Xeon).", "HSE06 relaxation and single point, in our DFT code, 3 runs (163 atoms): 400 to 2,048 s each on 16 vCPUs (AMD EPYC, Intel Xeon)."]}